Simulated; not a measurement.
{"formula": "BaSrZr2O6", "space_group": "P4/mmm", "property": "elastic stiffness", "method": {"name": "r²SCAN, from the stresses under strains of about 1% with the atoms relaxed, at 0 K", "program": "dft", "known_error": "In our tests of r²SCAN on semiconductors and insulators without moments, the bulk modulus was typically 6% from the measured one (167 crystals), and the shear modulus 4%, mostly too high (57)."}, "notes": ["The constants are the independent ones, in Voigt's notation, with x along a and y in the plane of a and b.", "The first three moduli are a polycrystal's, as Hill's means of Reuss's and Voigt's bounds, and they give the sound speeds and the Debye temperature. The hydrostatic bulk modulus is a single crystal's, in the limit of zero pressure. The minimum conductivity is Cahill's estimate of what vibrations alone would carry in the same solid fully disordered, at high temperature, and isn't the crystal's.", "An elastically stable crystal can still have unstable vibrations.", "The remaining notes are on the crystal's structure and ground state.", "The gap in r²SCAN is typically 20 to 30% too narrow, by our tests."], "structure": {"cell": {"a": 4.176, "c": 8.352}, "sites": [["Ba", "1a", 0, 0, 0], ["Sr", "1b", 0, 0, 0.5], ["Zr", "2h", 0.5, 0.5, 0.2534], ["O", "1c", 0.5, 0.5, 0], ["O", "1d", 0.5, 0.5, 0.5], ["O", "4i", 0, 0.5, 0.2567]], "relaxed_in": "r²SCAN", "starting_structure": "a calculated one from the Materials Project"}, "values": {"bulk_modulus_GPa": 164, "shear_modulus_GPa": 97.8, "young_modulus_GPa": 245, "poisson_ratio": 0.25, "elastically_stable": true, "elastic_constants_GPa": {"C11": 329, "C12": 83.6, "C13": 81.6, "C33": 329, "C44": 82.6, "C66": 85.8}, "density_g_per_cm3": 5.74, "hydrostatic_bulk_modulus_GPa": 164, "bulk_modulus_bounds_GPa": [164, 164], "shear_modulus_bounds_GPa": [96.0, 99.5], "universal_anisotropy_index": 0.18, "bulk_over_shear_modulus": 1.68, "young_moduli_along_x_y_z_GPa": [296, 296, 297], "linear_compressibilities_along_x_y_z_per_TPa": [2.02, 2.02, 2.03], "longitudinal_sound_speed_km_per_s": 7.17, "transverse_sound_speed_km_per_s": 4.13, "mean_sound_speed_km_per_s": 4.58, "debye_temperature_K": 559, "minimum_lattice_thermal_conductivity_W_per_m_K": 1.4}, "ground_state": {"method": "r²SCAN", "program": "dft", "energy_above_hull_meV_per_atom": 25, "magnetic_order": "none"}, "run_times": {"this_property": ["r²SCAN relaxation in a fixed cell for the elastic constants, 2 runs (10 atoms, 128 k-points, 5 steps): 9 to 11 s each on 16 vCPUs (AMD EPYC).", "r²SCAN relaxation in a fixed cell for the elastic constants, 3 runs (10 atoms, 128 k-points): from 12 s (2 steps) to 20 s (3 steps) on 4 vCPUs (AMD EPYC), summing to 47 s.", "Together these used 8.5 vCPU-minutes."]}}